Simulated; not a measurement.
{"formula": "Cu2HgSiSe2S2", "space_group": "C2", "property": "Raman spectrum", "method": {"name": "harmonic modes at Γ, from force constants, Born charges and Raman tensors by perturbation theory in r²SCAN, with Placzek's formula for a powder's areas at 532 nm and 300 K, off resonance", "program": "The DFT code, with our own scripts for the modes, their symmetries and their areas", "known_error": "In our tests on 40 insulators, half of 110 measured Raman lines were met within 1.4%, and nine in ten within 7%."}, "notes": ["Strongest means of largest area. Widths aren't calculated, and a narrow line may stand taller.", "Only a few kinds of bond are examined in naming a mode's motion, so it may also stretch others.", "Copper's filled 3d levels lie too high in r²SCAN, which often makes the gap far too narrow, so the electrons' response may be several times too large.", "Stability away from Γ wasn't calculated.", "The values leave out spin–orbit coupling.", "The remaining notes are on the crystal's structure and ground state.", "r²SCAN puts Cu's and Ag's filled d levels too high, so such a compound's gap is typically 0.6 to 1.1 eV too narrow, and can close."], "caution": "Some of these results are doubtful; see the notes after them.", "values": {"lines_allowed_by_symmetry": 21, "strongest_line_cm-1": null, "strongest_line_percent_of_area": null, "strongest_line_efficiency_1e-9_per_cm_per_sr": null, "total_efficiency_1e-9_per_cm_per_sr": null, "lines": [{"frequency_cm-1": 39, "symmetry": "B", "area_percent_of_strongest": null, "kinetic_energy_and_motion": "Hg 50%, Cu 28%, Se 17%"}, {"frequency_cm-1": 40, "symmetry": "A", "area_percent_of_strongest": null, "kinetic_energy_and_motion": "Hg 47%, Cu 30%, Se 17%"}, {"frequency_cm-1": 53, "symmetry": "B", "area_percent_of_strongest": null, "kinetic_energy_and_motion": "Hg 57%"}, {"frequency_cm-1": 73, "symmetry": "A", "area_percent_of_strongest": null, "kinetic_energy_and_motion": "Cu 87%"}, {"frequency_cm-1": 107, "symmetry": "A", "area_percent_of_strongest": null, "kinetic_energy_and_motion": "Cu 76%"}, {"frequency_cm-1": 108, "symmetry": "B", "area_percent_of_strongest": null, "kinetic_energy_and_motion": "Cu 77%"}, {"frequency_cm-1": 130, "symmetry": "B", "area_percent_of_strongest": null, "kinetic_energy_and_motion": "Cu 60%, Se 29%"}, {"frequency_cm-1": 140, "symmetry": "A", "area_percent_of_strongest": null, "kinetic_energy_and_motion": "Se 40%, Cu 35%"}, {"frequency_cm-1": 147, "symmetry": "B", "area_percent_of_strongest": null, "kinetic_energy_and_motion": "Se 43%, Cu 33%"}, {"frequency_cm-1": 178, "symmetry": "B", "area_percent_of_strongest": null, "kinetic_energy_and_motion": "Se 77%, Cu 18%"}, {"frequency_cm-1": 179, "symmetry": "A", "area_percent_of_strongest": null, "kinetic_energy_and_motion": "Se 80%, Cu 15%"}, {"frequency_cm-1": 187, "symmetry": "A", "area_percent_of_strongest": null, "kinetic_energy_and_motion": "Se 77%, Cu 18%"}, {"frequency_cm-1": 215, "symmetry": "B", "area_percent_of_strongest": null, "kinetic_energy_and_motion": "S 35%, Se 30%, Si 18%"}, {"frequency_cm-1": 254, "symmetry": "B", "area_percent_of_strongest": null, "kinetic_energy_and_motion": "S 81%"}, {"frequency_cm-1": 258, "symmetry": "A", "area_percent_of_strongest": null, "kinetic_energy_and_motion": "S 84%"}, {"frequency_cm-1": 273, "symmetry": "B", "area_percent_of_strongest": null, "kinetic_energy_and_motion": "S 89%; stretches Cu–S"}, {"frequency_cm-1": 280, "symmetry": "A", "area_percent_of_strongest": null, "kinetic_energy_and_motion": "S 71%; stretches Cu–S"}, {"frequency_cm-1": 301, "symmetry": "A", "area_percent_of_strongest": null, "kinetic_energy_and_motion": "S 68%, Si 17%; stretches Cu–S"}, {"frequency_cm-1": 394, "symmetry": "B", "area_percent_of_strongest": null, "kinetic_energy_and_motion": "Si 83%"}, {"frequency_cm-1": 435, "symmetry": "A", "area_percent_of_strongest": null, "kinetic_energy_and_motion": "Si 57%, S 41%; stretches Si–S"}, {"frequency_cm-1": 483, "symmetry": "B", "area_percent_of_strongest": null, "kinetic_energy_and_motion": "Si 63%, S 37%; stretches Si–S"}], "optical_modes_by_where_symmetry_allows_them": {"Raman and infrared": "10A + 11B"}, "mean_electronic_permittivity": 9.63}, "structure": {"cell": {"a": 11.9, "b": 5.605, "c": 5.613, "beta": 117.3}, "sites": [["Cu", "4c", 0.2502, 0, 0.2799], ["Hg", "2a", 0, 0.506, 0], ["Si", "2b", 0, 0.0208, 0.5], ["Se", "4c", 0.1362, 0.79, 0.8533], ["S", "4c", 0.1277, 0.2273, 0.4072]], "relaxed_in": "r²SCAN", "starting_structure": "a calculated one from the Open Quantum Materials Database"}, "ground_state": {"method": "r²SCAN", "program": "dft", "energy_above_hull_meV_per_atom": 21, "magnetic_order": "none"}, "notes_on_the_results": {"notes": ["In r²SCAN the least direct gap is only 0.44 eV, under our limit of 0.7 eV, below which a response of third order depends strongly on the gap, and may not be converged. So the lines' areas are unsettled, and nothing that rests on them counts as a value.", "Its lines under 50 cm⁻¹ aren't counted among the strongest, in the shares or in the efficiencies. They lie close to the laser's own line, and their areas go nearly as the inverse square of an unsure frequency. As calculated, and in percent of the strongest line above 50 cm⁻¹, those areas are 35 at 39 and 36 at 40 cm⁻¹.", "By the unsettled areas, the line of largest area above 50 cm⁻¹, at 301 cm⁻¹ and of symmetry A, has an efficiency of 5511 × 10⁻⁹ per cm and steradian, and 14% of the area of all the transverse lines above 50 cm⁻¹. Together, they have 40053 × 10⁻⁹ per cm and steradian.", "The line at 179 cm⁻¹ is 92% as strong as the strongest, so a small error could make them change places.", "In the vibration at 301 cm⁻¹, with the largest move of an atom taken as 0.1 Å, the first-order changes of length include +0.03 Å for Si–S (2.16 Å long), −0.11 to +0.02 Å for Cu–S (2.28 Å long) and +0.07 Å for Si–Se (2.30 Å long).", "With a least direct gap of only 0.44 eV in r²SCAN, the Raman strengths are rough, and in our test a gap of 1.2 eV gave ZnO the wrong strongest line. They grow fast as a gap narrows, so any error in the gap shows in them, and a laser of 2.33 eV that is near the real gap, or above it, gives other strengths, by resonance.", "Polar modes are given at their transverse frequencies, with only the Raman area that is scattered within about 15 cm⁻¹ of those. Their longitudinal and oblique waves scatter at other frequencies, up to 501 cm⁻¹, and are left out of the lines, the total and the shares."]}, "run_times": {"this_property": ["r²SCAN DFPT Γ-point phonons, permittivity and Born charges with their ground state (8 atoms, 240 k-points, further k-points of its own for the field's response): 2.7 min on 16 vCPUs (AMD EPYC).", "r²SCAN DFPT Raman tensors and χ⁽²⁾ with their ground state (8 atoms, 4×4×4 k-mesh, 8×8×8 k-mesh for the density and further k-points of its own for the field's response): 12 min on 16 vCPUs (AMD EPYC).", "Together these used 3.9 vCPU-hours."]}}